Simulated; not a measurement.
{"material": "Sn(100) on V-ended V₂AlC(0001) (211 MAX structure)", "family": "metal films on conducting carbides and nitrides", "design": {"metal": "Sn(100)", "substrate": "V2AlC(0001):V"}, "interface": "Sn(100) on V-ended V₂AlC(0001) (211 MAX structure)", "metal_structure": "β-tin", "model": "A clean film on a clean face, at 0 K. It is strained to a common cell with at least six of its atoms to a layer, and never to a smaller one or a multiple of that, even where the two lattices match, so it usually meets the face at many different sites. The work of adhesion is the work to part them, or twice the metal's surface energy if that is less. The contact angle follows from it by the Young–Dupré equation.", "method": "r²SCAN+rVV10 with PAW at 450 eV, in the DFT code. The learned potential PET-MAD searched for the face's reconstruction and the film's placing, and DFT relaxed the lowest that it found, with the ceramic's lower half held and the film's outer layers rigid. There is no dipole correction. Each material's crystal and surface energy, and an insulator's band edges, were calculated once beforehand, and aren't among this design's timed runs.", "check_against_measurements": {"summary": "The work of adhesion was compared with published wetting, mostly read at second hand (Samsonov 1980, Xiao 1996, Nicholas 1998, Frage 2002, and others). Nearly all is of liquid drops, whose works were divided by 0.78, the median ratio of the liquids' measured tensions to the calculated surface energies. Only six pairs on these crystals were scored, too few for a verdict. Changes between Ag, Cu, Co and Ni on TiN were 0.89 J/m² off, against 1.68 for predicting none. The one change of substrate was 2.7 J/m² off, against a single doubtful angle for Co on ZrN, so the least change is supported only for a change of metal. On TiN and TiC, Ag, Cu, Co and Sn came out 0.5 to 1.2 J/m² too high. Pairs that reacted in the laboratory or were disputed were left out, though some are allowed here, such as Co on TiC. The angle was not scored, and the height is unchecked. Those six are all on the rock salt structure. Two that were found later, Cu on Mo₂C and Ag on Ti₂SnC, were missed by 0.1 and 0.2 J/m². The second was calculated to wet fully, so its value is just twice silver's surface energy. The other structures are unchecked, as are films of Sb, Bi and compounds.", "properties": {"work of adhesion": {"bar": "missed, with an error in a change of 1.30 J/m² where at most 0.45 was allowed, on 4 independent changes where 8 were needed", "least_change_taken_as_resolved": "1.5 J/m²"}}}, "warnings": ["This face's ending names its highest atoms, or an ionic crystal's highest cation, which needn't make up its whole outer plane."], "work_of_adhesion_J_per_m2": 1.19, "work_to_part_J_per_m2": 3.48, "work_to_part_before_sides_relax_J_per_m2": 3.66, "work_to_part_by_PET_MAD_J_per_m2": 3.06, "contact_angle_degrees": 0, "metal_surface_energy_J_per_m2": 0.59, "ceramic_surface_energy_mean_of_both_faces_J_per_m2": 2.72, "first_layer_above_highest_ceramic_atom_angstrom": 2.24, "first_layer_to_nearest_ceramic_atom": {"Sn–Al": {"least_angstrom": 6.79, "mean_angstrom": 6.81}, "Sn–V": {"least_angstrom": 2.65, "mean_angstrom": 2.67}, "Sn–C": {"least_angstrom": 3.42, "mean_angstrom": 3.55}}, "in_the_top_angstrom_of_a_cell_of_the_bare_face": "1 V", "area_angstrom2": 57.5, "film_principal_strains": [0.054, -0.0183], "angle_as_laid_between_film_shortest_in_plane_bond_and_face_shortest_repeat_degrees": 16.1, "k_mesh": [5, 3, 1], "crystals": ["V₂AlC is indexed in P63/mmc, with a = 2.880 Å, c = 13.098 Å, as DFT relaxed it. It started from the Materials Project's entry mp-1025497, which PET-MAD relaxed first."], "structure_relaxed_by_PET_MAD": {"cell_angstrom": [[5.76, 0.0, 0.0], [-0.0, 9.977, 0.0], [0.0, 0.0, 33.213]], "elements": ["Al", "Al", "Al", "Al", "Al", "Al", "Al", "Al", "V", "V", "V", "V", "V", "V", "V", "V", "C", "C", "C", "C", "C", "C", "C", "C", "V", "V", "V", "V", "V", "V", "V", "V", "Al", "Al", "Al", "Al", "Al", "Al", "Al", "Al", "V", "V", "V", "V", "V", "V", "V", "V", "C", "C", "C", "C", "C", "C", "C", "C", "V", "V", "V", "V", "V", "V", "V", "V", "Sn", "Sn", "Sn", "Sn", "Sn", "Sn", "Sn", "Sn", "Sn", "Sn", "Sn", "Sn", "Sn", "Sn", "Sn", "Sn", "Sn", "Sn", "Sn", "Sn", "Sn", "Sn", "Sn", "Sn"], "positions_angstrom": [[0.001, 1.662, 5.5], [2.881, 1.662, 5.5], [1.441, 4.156, 5.5], [0.001, 6.65, 5.5], [4.321, 4.156, 5.5], [2.881, 6.65, 5.5], [1.441, 9.144, 5.5], [4.321, 9.144, 5.5], [1.44, 0.832, 7.651], [4.32, 0.832, 7.651], [2.88, 3.326, 7.651], [1.44, 5.82, 7.651], [5.76, 3.326, 7.651], [4.32, 5.82, 7.651], [2.88, 8.314, 7.651], [5.76, 8.314, 7.651], [5.76, 9.976, 8.779], [2.88, 9.976, 8.779], [1.44, 2.494, 8.779], [5.76, 4.988, 8.779], [4.32, 2.494, 8.779], [2.88, 4.988, 8.779], [1.44, 7.482, 8.779], [4.32, 7.482, 8.779], [0.0, 1.663, 9.905], [2.88, 1.663, 9.905], [1.44, 4.157, 9.905], [-0.0, 6.651, 9.905], [4.32, 4.157, 9.905], [2.88, 6.651, 9.905], [1.44, 9.145, 9.905], [4.32, 9.145, 9.905], [1.435, 0.824, 12.071], [4.316, 0.823, 12.07], [2.88, 3.326, 12.07], [1.439, 5.822, 12.077], [-0.001, 3.324, 12.072], [4.318, 5.825, 12.078], [2.876, 8.311, 12.079], [-0.002, 8.313, 12.077], [5.751, 1.648, 14.241], [2.874, 1.65, 14.232], [1.448, 4.156, 14.244], [5.763, 6.66, 14.26], [4.322, 4.162, 14.246], [2.88, 6.656, 14.266], [1.437, 9.133, 14.26], [4.314, 9.132, 14.26], [5.746, 9.97, 15.401], [2.888, 9.976, 15.385], [1.424, 2.477, 15.342], [5.784, 4.984, 15.355], [4.308, 2.514, 15.346], [2.895, 4.977, 15.394], [1.43, 7.492, 15.414], [4.31, 7.464, 15.403], [1.444, 0.811, 16.478], [4.312, 0.886, 16.48], [2.838, 3.287, 16.482], [1.472, 5.825, 16.487], [5.761, 3.323, 16.509], [4.367, 5.781, 16.505], [2.878, 8.322, 16.537], [5.718, 8.321, 16.522], [6.166, 5.248, 18.86], [6.952, 8.908, 18.862], [6.929, 12.057, 18.85], [3.276, 6.548, 18.838], [4.077, 9.645, 18.856], [4.049, 12.933, 18.866], [3.75, 3.661, 21.794], [3.72, 6.958, 21.749], [3.849, 10.283, 21.777], [6.587, 4.868, 21.769], [6.645, 8.194, 21.777], [6.725, 11.542, 21.784], [6.658, 5.502, 24.779], [6.658, 8.828, 24.779], [6.658, 12.153, 24.779], [3.778, 6.334, 24.779], [3.778, 9.659, 24.779], [3.778, 12.985, 24.779], [3.778, 3.84, 27.713], [3.778, 7.165, 27.713], [3.778, 10.491, 27.713], [6.658, 4.671, 27.713], [6.658, 7.997, 27.713], [6.658, 11.322, 27.713]]}, "structure_relaxed_by_DFT": {"cell_angstrom": [[5.76, 0.0, 0.0], [-0.0, 9.977, 0.0], [0.0, 0.0, 33.213]], "elements": ["Al", "Al", "Al", "Al", "Al", "Al", "Al", "Al", "V", "V", "V", "V", "V", "V", "V", "V", "C", "C", "C", "C", "C", "C", "C", "C", "V", "V", "V", "V", "V", "V", "V", "V", "Al", "Al", "Al", "Al", "Al", "Al", "Al", "Al", "V", "V", "V", "V", "V", "V", "V", "V", "C", "C", "C", "C", "C", "C", "C", "C", "V", "V", "V", "V", "V", "V", "V", "V", "Sn", "Sn", "Sn", "Sn", "Sn", "Sn", "Sn", "Sn", "Sn", "Sn", "Sn", "Sn", "Sn", "Sn", "Sn", "Sn", "Sn", "Sn", "Sn", "Sn", "Sn", "Sn", "Sn", "Sn"], "positions_angstrom": [[0.001, 1.662, 5.5], [2.881, 1.662, 5.5], [1.441, 4.156, 5.5], [0.001, 6.65, 5.5], [4.321, 4.156, 5.5], [2.881, 6.65, 5.5], [1.441, 9.144, 5.5], [4.321, 9.144, 5.5], [1.44, 0.832, 7.651], [4.32, 0.832, 7.651], [2.88, 3.326, 7.651], [1.44, 5.82, 7.651], [5.76, 3.326, 7.651], [4.32, 5.82, 7.651], [2.88, 8.314, 7.651], [5.76, 8.314, 7.651], [5.76, 9.976, 8.779], [2.88, 9.976, 8.779], [1.44, 2.494, 8.779], [5.76, 4.988, 8.779], [4.32, 2.494, 8.779], [2.88, 4.988, 8.779], [1.44, 7.482, 8.779], [4.32, 7.482, 8.779], [0.0, 1.663, 9.905], [2.88, 1.663, 9.905], [1.44, 4.157, 9.905], [0.0, 6.651, 9.905], [4.32, 4.157, 9.905], [2.88, 6.651, 9.905], [1.44, 9.145, 9.905], [4.32, 9.145, 9.905], [1.434, 0.83, 12.052], [4.316, 0.828, 12.052], [2.882, 3.332, 12.052], [1.439, 5.827, 12.059], [0.001, 3.331, 12.051], [4.318, 5.831, 12.058], [2.876, 8.316, 12.056], [-0.003, 8.317, 12.058], [5.748, 1.668, 14.2], [2.869, 1.668, 14.19], [1.445, 4.167, 14.21], [5.761, 6.666, 14.22], [4.321, 4.172, 14.211], [2.879, 6.666, 14.227], [1.433, 9.143, 14.214], [4.308, 9.142, 14.218], [5.741, 9.984, 15.35], [2.879, 9.984, 15.342], [1.423, 2.491, 15.314], [5.785, 4.992, 15.323], [4.303, 2.527, 15.31], [2.893, 4.99, 15.357], [1.431, 7.502, 15.369], [4.306, 7.477, 15.362], [1.433, 0.827, 16.412], [4.303, 0.896, 16.414], [2.84, 3.307, 16.438], [1.469, 5.84, 16.44], [5.754, 3.335, 16.473], [4.364, 5.798, 16.446], [2.875, 8.329, 16.497], [5.718, 8.337, 16.459], [6.022, 5.268, 18.726], [7.004, 8.962, 18.742], [6.977, 12.11, 18.735], [3.135, 6.421, 18.715], [4.148, 9.529, 18.722], [4.085, 12.742, 18.764], [3.787, 3.702, 21.588], [3.748, 6.991, 21.549], [3.864, 10.281, 21.567], [6.623, 4.765, 21.556], [6.674, 8.095, 21.575], [6.742, 11.458, 21.588], [6.667, 5.484, 24.504], [6.667, 8.809, 24.504], [6.667, 12.134, 24.504], [3.787, 6.315, 24.504], [3.787, 9.64, 24.504], [3.787, 12.966, 24.504], [3.787, 3.821, 27.437], [3.787, 7.146, 27.437], [3.787, 10.472, 27.437], [6.667, 4.652, 27.437], [6.667, 7.978, 27.437], [6.667, 11.303, 27.437]]}, "work_of_adhesion_is_capped": "The calculated work to part is larger than the metal's own work of cohesion, so the work of adhesion is the latter. The work to part is the interface's, and a margin of under about 0.1 J/m² doesn't settle which would break first.", "run_times": ["search of a film's placings with PET-MAD (88 atoms): 40 s on 16 vCPUs (AMD EPYC).", "r²SCAN+rVV10 relaxation of a slab, 5 runs (24 to 88 atoms): 48 to 388 s each on 16 vCPUs (AMD EPYC, Intel Xeon)."]}